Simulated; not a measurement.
{"formula": "V4Mo3Al", "space_group": "P4/mmm", "property": "orbital make-up of the electronic states", "method": {"name": "r²SCAN, with Löwdin's projections of the states", "program": "our DFT code", "known_error": "In our tests on 61 crystals, our DFT code and VASP agreed within 0.05 eV on a centre and 1 point on a share nine times in ten, but another choice of orbitals often changes a share by 10 to 60% of itself, and typically moves a centre by 0.1 eV, or by 0.3 for an early metal's d and 0.7 for a metal's p."}, "notes": ["Our DFT code projects the states on free atoms' orbitals, made orthogonal by Löwdin's method, and our own script averages over energy, so counts and shares are approximate.", "A shell's centre is the mean energy of the middle 80% of its filled states, over all its element's atoms, and its marks are the means around their 10% and 90% points. Its count includes its share of the bonds, so a formally empty shell has one too.", "Energies are from the Fermi level, and states are counted down to −17 eV. A shell may have gaps between its marks, so its centre is a mean and needn't be a level. Weight in a distant band can pull a mark far out, and the centre too.", "Densities of states are of both spins, and are converged to about 5%, except beside narrow peaks and in dips. Those at the Fermi level are averaged over about 0.1 eV, so beside a steep edge they take in its tail.", "The rest of the states lies in shells that aren't named, such as most elements' outer s, or in no orbital, as between the atoms. Most metals' empty p shells aren't projected on, so their neighbours' counts and shares take in part of that weight."], "structure": {"cell": {"a": 4.34, "c": 6.083}, "sites": [["V", "4i", 0, 0.5, 0.2413], ["Mo", "1a", 0, 0, 0], ["Mo", "1b", 0, 0, 0.5], ["Mo", "1c", 0.5, 0.5, 0], ["Al", "1d", 0.5, 0.5, 0.5]], "relaxed_in": "r²SCAN", "starting_structure": "a calculated one from the Alexandria database"}, "values": {"filled_shells": {"V 3d": {"electrons_per_atom": 3.9, "centre_eV": -1.71, "lower_mark_eV": -3.6, "upper_mark_eV": -0.4}, "Mo 4d": {"electrons_per_atom": 5.4, "centre_eV": -2.26, "lower_mark_eV": -3.9, "upper_mark_eV": -0.7}, "Al 3p": {"electrons_per_atom": 2.5, "centre_eV": -2.9, "lower_mark_eV": -4.8, "upper_mark_eV": -0.8}}, "states_at_the_fermi_level_per_eV_per_atom": 0.55, "mean_states_per_eV_per_atom_in_ranges_from_the_fermi_level": {"−1.5 to 0 eV": 1.1, "−0.3 to 0 eV": 0.81, "0 to 0.3 eV": 0.58, "0 to 1.5 eV": 0.74}, "shares_at_the_fermi_level_percent": {"V 3d": 51, "Mo 4d": 25, "Al 3p": 6, "the rest": 19}, "states_at_the_fermi_level_per_eV_per_atom_of_its_element": {"V 3d": 0.57, "Mo 4d": 0.37, "Al 3p": 0.24}}, "ground_state": {"method": "r²SCAN", "program": "our DFT code", "energy_above_hull_meV_per_atom": 42, "magnetic_order": "none"}, "notes_on_the_results": {"notes": ["Within 1.5 eV of the Fermi level the density of states, per eV and atom and averaged over about 0.1 eV, is highest (1.52) at −0.40 eV. It stays above half of that from −2.83 to −0.12 eV, which reaches beyond those 1.5 eV. Within 1.5 eV of the Fermi level it is lowest (0.53) at +1.20 eV."]}, "run_times": {"this_property": ["Our DFT code, r²SCAN single point with density of states (8 atoms, 384 k-points, 2,475-point k-mesh for the density of states): 40 s on 4 vCPUs (AMD EPYC)."]}}